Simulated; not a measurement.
{"formula": "BaSr2Pt", "space_group": "Cc", "property": "orbital make-up of the electronic states", "method": {"name": "r²SCAN, with Löwdin's projections of the states", "program": "our DFT code", "known_error": "In our tests on 61 crystals, our DFT code and VASP agreed within 0.05 eV on a centre and 1 point on a share nine times in ten, but another choice of orbitals often changes a share by 10 to 60% of itself, and typically moves a centre by 0.1 eV, or by 0.3 for an early metal's d and 0.7 for a metal's p."}, "notes": ["Our DFT code projects the states on free atoms' orbitals, made orthogonal by Löwdin's method, and our own script averages over energy, so counts and shares are approximate.", "A shell's centre is the mean energy of the middle 80% of its filled states, over all its element's atoms, and its marks are the means around their 10% and 90% points. Its count includes its share of the bonds, so a formally empty shell has one too.", "Energies are from the Fermi level, and states are counted down to −12 eV, or −17 for Ba 5p. A shell may have gaps between its marks, so its centre is a mean and needn't be a level. Weight in a distant band can pull a mark far out, and the centre too.", "Densities of states are of both spins, and are converged to about 5%, except beside narrow peaks and in dips. Those at the Fermi level are averaged over about 0.1 eV, so beside a steep edge they take in its tail.", "The rest of the states lies in shells that aren't named, such as most elements' outer s, or in no orbital, as between the atoms. Most metals' empty p shells aren't projected on, so their neighbours' counts and shares take in part of that weight.", "The empty d shells of Ba and Sr are projected on for the shares, and not for the counts.", "The d shells of Ba and Sr are wide enough to take in part of the neighbours' states, so their weight at the Fermi level can be too high.", "These states are calculated without spin–orbit coupling, which would split Ba 5p and Pt 5d."], "structure": {"cell": {"a": 13.122, "b": 7.604, "c": 8.496, "beta": 121.55}, "sites": [["Ba", "4a", 0, 0.0799, 0], ["Sr", "4a", 0.1493, 0.4261, 0.4981], ["Sr", "4a", 0.3262, 0.1012, 0.9944], ["Pt", "4a", 0.0772, 0.2556, 0.7476]], "relaxed_in": "r²SCAN", "starting_structure": "a calculated one from the Alexandria database"}, "values": {"filled_shells": {"Ba 5p": {"electrons_per_atom": 6.0, "centre_eV": -14.28, "lower_mark_eV": -14.4, "upper_mark_eV": -14.2}, "Pt 5d": {"electrons_per_atom": 9.6, "centre_eV": -2.95, "lower_mark_eV": -3.1, "upper_mark_eV": -2.7}}, "states_at_the_fermi_level_per_eV_per_atom": 0.71, "mean_states_per_eV_per_atom_in_ranges_from_the_fermi_level": {"−1.5 to 0 eV": 0.61, "−0.3 to 0 eV": 0.8, "0 to 0.3 eV": 0.7, "0 to 1.5 eV": 1.1}, "shares_at_the_fermi_level_percent": {"Sr 4d": 42, "Ba 5d": 27, "Pt 5d": 2, "the rest": 29}, "states_at_the_fermi_level_per_eV_per_atom_of_its_element": {"Ba 5d": 0.78, "Sr 4d": 0.6, "Pt 5d": 0.057}}, "ground_state": {"method": "r²SCAN", "program": "our DFT code", "energy_above_hull_meV_per_atom": 16, "magnetic_order": "none"}, "notes_on_the_results": {"notes": ["Within 1.5 eV of the Fermi level the density of states, per eV and atom and averaged over about 0.1 eV, is highest (1.57) at +1.15 eV. Within 1.5 eV of the Fermi level it is lowest (0.38) at −0.45 eV."]}, "run_times": {"this_property": ["Our DFT code, r²SCAN single point with density of states, 2 runs (8 atoms, 7×7×7 k-mesh, 12×12×12 k-mesh for the density of states): 2.2 to 2.4 min each on 16 vCPUs (AMD EPYC).", "Of these, the runs added for the analysis of the shells (methods run: r²SCAN) used 35 vCPU-minutes.", "Of these, the runs added for the analysis of the Fermi level (methods run: r²SCAN) used 38 vCPU-minutes.", "A calculation may also rest on runs that weren't added for it."]}}